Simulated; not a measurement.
{"formula": "KMgH3", "space_group": "Pm-3m", "property": "elastic stiffness", "method": {"name": "r²SCAN, from the stresses under strains of about 1% with the atoms relaxed, at 0 K", "program": "dft", "known_error": "In our tests of r²SCAN on semiconductors and insulators without moments, the bulk modulus was typically 6% from the measured one (167 crystals), and the shear modulus 4%, mostly too high (57)."}, "notes": ["The constants are the independent ones, in Voigt's notation.", "The first three moduli are a polycrystal's, as Hill's means of Reuss's and Voigt's bounds, and they give the sound speeds and the Debye temperature. The hydrostatic bulk modulus is a single crystal's, in the limit of zero pressure. The minimum conductivity is Cahill's estimate of what vibrations alone would carry in the same solid fully disordered, at high temperature, and isn't the crystal's.", "An elastically stable crystal can still have unstable vibrations.", "The remaining notes are on the crystal's structure and ground state.", "The gap in r²SCAN is typically 20 to 30% too narrow, by our tests."], "caution": "The crystal's structure or ground state is in some doubt; see the notes after the results.", "structure": {"cell": {"a": 3.992}, "sites": [["K", "1a", 0, 0, 0], ["Mg", "1b", 0.5, 0.5, 0.5], ["H", "3c", 0, 0.5, 0.5]], "relaxed_in": "r²SCAN", "starting_structure": "a measured one from the Crystallography Open Database"}, "values": {"bulk_modulus_GPa": 37.5, "shear_modulus_GPa": 34.9, "young_modulus_GPa": 80.0, "poisson_ratio": 0.14, "elastically_stable": true, "elastic_constants_GPa": {"C11": 72.5, "C12": 20.0, "C44": 42.3}, "density_g_per_cm3": 1.73, "hydrostatic_bulk_modulus_GPa": 37.5, "bulk_modulus_bounds_GPa": [37.5, 37.5], "shear_modulus_bounds_GPa": [34.0, 35.9], "universal_anisotropy_index": 0.27, "bulk_over_shear_modulus": 1.07, "young_moduli_along_x_y_z_GPa": [63.9, 63.9, 63.9], "linear_compressibilities_along_x_y_z_per_TPa": [8.89, 8.89, 8.89], "longitudinal_sound_speed_km_per_s": 6.96, "transverse_sound_speed_km_per_s": 4.49, "mean_sound_speed_km_per_s": 4.93, "debye_temperature_K": 628, "minimum_lattice_thermal_conductivity_W_per_m_K": 1.6}, "ground_state": {"method": "r²SCAN", "program": "dft", "energy_above_hull_meV_per_atom": 0, "magnetic_order": "none"}, "notes_on_the_results": {"notes": ["The remaining notes are on the crystal's structure and ground state.", "Learned potentials relaxed some other structures of this formula and put them higher, and DFT didn't calculate them, so one may still be lower."]}, "run_times": {"this_property": ["r²SCAN relaxation in a fixed cell for the elastic constants, 2 runs (5 atoms, 250 k-points, 1 step): 5 s each on 4 vCPUs (AMD EPYC)."]}}